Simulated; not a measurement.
{"formula": "ZrFe4Ni", "space_group": "F-43m", "property": "relaxed structure and formation energy", "method": {"name": "r²SCAN", "program": "dft", "known_error": "On magnetic metals in our tests, it missed measured formation enthalpies by 0.08 eV per atom and volumes by 2% on average. Its competing phases and elements may have used any of our builds. Put on one zero, their energies agreed within 0.13 meV per atom in nine of ten, but about one magnetic run in fifty ended in another state."}, "notes": ["A learned potential took the relaxation's first steps, and DFT finished it. No distortion of lower symmetry was looked for, except any that an order of spins or orbitals brings, so the crystal may be unstable against one.", "The hull is built from a list of measured and predicted phases of these elements, in the same method. Most of those were relaxed by a learned potential and then loosely by DFT, which in a few left the potential's cell as it was.", "In our tests the cohesive energies of 22 transition metals missed by 0.4 eV per atom on average, and a compound carries its elements' errors in proportion.", "The states at the Fermi level are averaged over about 0.1 eV.", "The formation energy is relative to ω-Zr (lower in r²SCAN than its usual form), ferromagnetic bcc Fe and ferromagnetic fcc Ni.", "Our list of phases has no other structure of this formula, so none was compared.", "r²SCAN puts the magnetic metals Cr, Fe and Co too low in energy beside many of their compounds, so one that has been made can seem unstable, most of all where that element is among its competing phases. In our tests, the formation energies of CoSb, Co₂P, Zr₂Co, HfCo₂, FeGe, FeSi and Cr₃Si lay about 0.1 to 0.2 eV per atom above measured ones, but those of Pt's alloys with Cr or Fe (CrPt₃, FePt, FePt₃ and Fe₃Pt) lay about as far below.", "r²SCAN can give a metal moments that are too large, or that the real one lacks, and can choose the wrong order."], "values": {"formation_energy_eV_per_atom": -0.032, "energy_above_hull_meV_per_atom": 142, "cohesive_energy_eV_per_atom": 4.87, "band_gap_eV": 0.0, "states_at_fermi_level_per_eV_per_atom": 1.02, "unenhanced_sommerfeld_coefficient_mJ_per_K2_per_mol_of_atoms": 2.41, "density_g_per_cm3": 7.77, "volume_Å3_per_atom": 13.3, "magnetic_order": "ferrimagnetic", "kind_of_order_is_decided_in_this_method": true, "net_moment_μB_per_formula_unit": 9.6, "dimensions_of_bonding": 3, "is_polar": false, "nearest_neighbours_Å": {"Fe–Fe": 2.41, "Fe–Ni": 2.83, "Zr–Fe": 2.83}, "neighbours": {"Zr": "12 Fe at 2.83 Å and 4 Ni at 2.96 Å", "Fe": "6 Fe (3 at 2.41 and 3 at 2.42 Å), 3 Ni at 2.83 Å and 3 Zr at 2.83 Å [icosahedron]", "Ni": "12 Fe at 2.83 Å and 4 Zr at 2.96 Å"}, "lowest_mixture_of_other_formulas": [{"formula": "ZrFe5", "space_group": "F-43m", "share_of_atoms": 0.68, "formation_energy_eV_per_atom": -0.113, "structure_is_by_analogy": true}, {"formula": "ZrNi3", "space_group": "P6_3/mmc", "share_of_atoms": 0.213, "formation_energy_eV_per_atom": -0.441, "structure_is_from": "the Materials Project"}, {"formula": "Fe15Ni", "space_group": "Pm-3m", "share_of_atoms": 0.107, "formation_energy_eV_per_atom": -0.029, "structure_is_by_analogy": true}], "energy_above_that_mixture_meV_per_atom": 142}, "structure": {"cell": {"a": 6.834}, "sites": [["Zr", "4a", 0, 0, 0], ["Fe", "16e", 0.6247, 0.6247, 0.6247], ["Ni", "4c", 0.25, 0.25, 0.25]], "relaxed_in": "r²SCAN", "before_relaxation": {"source": "a calculated one from the Alexandria database", "space_group": "F-43m", "cell": {"a": 6.788}, "sites": [["Zr", "4a", 0, 0, 0], ["Fe", "16e", 0.6247, 0.6247, 0.6247], ["Ni", "4c", 0.25, 0.25, 0.25]]}}, "run_times": {"relaxation_and_ground_state": ["The learned potential PET-OMat, first guess at the structure, which DFT may not use (6 atoms): 12 s on 4 vCPUs (AMD EPYC).", "r²SCAN single point (6 atoms, 5×5×5 k-mesh, spin-polarised): 10 s on 4 vCPUs (AMD EPYC).", "r²SCAN relaxation (6 atoms, 8×8×8 k-mesh, spin-polarised, 5 steps): 15 s on 4 vCPUs (AMD EPYC).", "r²SCAN relaxation, 2 runs (12 atoms, 256 k-points, spin-polarised): 25 s (6 steps) and 44 s (8 steps) on 16 vCPUs (AMD EPYC).", "r²SCAN single point, 11 runs: from 6 s (6 atoms, 432 k-points, light settings) to 40 s (12 atoms, 216 k-points, spin-polarised, light settings) on 4 vCPUs, summing to 3.9 min.", "r²SCAN single point (12 atoms, 500 k-points, spin-polarised): 12 s on 16 vCPUs (AMD EPYC).", "r²SCAN single point with band energies (6 atoms, 10×10×10 k-mesh, bands at 108 k-points, spin-polarised): 27 s on 4 vCPUs (Intel Xeon).", "Together these used 41 vCPU-minutes."]}}